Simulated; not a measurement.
{"formula": "NiP4O11", "space_group": "P2_1/c", "property": "magnetic ordering temperature, exchange couplings and magnons", "method": {"name": "r²SCAN+U (U = 2.4 eV on Ni) fit to collinear orders' energies, with a classical Monte Carlo", "program": "The DFT code and UppASD 6.0.2", "known_error": "On oxides and fluorides with a U it was mostly too low, and came within a quarter of the measured ordering temperature for 7 of 9 in our first test but only 1 of 11 in a second, where it gave 0.1 to 2 times the measured one, and it was far too high for a ferromagnetic iodide."}, "notes": ["These values belong to the calculated collinear order, which may well not be the real one, and another order would have others.", "The couplings are from the energies of collinear orders, with the relaxed crystal held. 14 runs were made, in cells of up to 128 atoms. The k-meshes have 6 to 12 points.", "The Curie–Weiss temperature is much rougher than an ordering temperature, and can have the wrong sign where couplings compete.", "A coupling's neighbours are the number of such pairs that an atom of its first site has, on average.", "With the same couplings, quantum spins S would have mean-field and Curie–Weiss temperatures (S + 1)/S times as large as these classical ones.", "With a U the couplings and magnons may still be too strong. Classical spins order too low, which can hide that in the temperature.", "The remaining notes are on the crystal's structure and ground state.", "In our tests on oxides of divalent Mn or Ni, the gap in r²SCAN with a U was mostly too narrow, by up to 1.8 eV.", "r²SCAN+U can choose the wrong magnetic order, or give one to a crystal that really has none."], "caution": "The crystal's structure or ground state is in some doubt; see the notes after the results.", "structure": {"cell": {"a": 9.407, "b": 8.044, "c": 13.187, "beta": 123.54}, "sites": [["Ni", "4e", 0.2473, 0.0147, 0.2806], ["P", "4e", 0.1367, 0.1131, 0.8251], ["P", "4e", 0.3153, 0.6123, 0.2552], ["P", "4e", 0.3307, 0.6256, 0.0428], ["P", "4e", 0.3307, 0.5003, 0.5729], ["O", "4e", 0.0113, 0.5799, 0.6675], ["O", "4e", 0.1504, 0.242, 0.264], ["O", "4e", 0.1702, 0.5533, 0.2693], ["O", "4e", 0.2274, 0.5412, 0.9244], ["O", "4e", 0.2465, 0.071, 0.1281], ["O", "4e", 0.2515, 0.568, 0.1209], ["O", "4e", 0.2751, 0.6793, 0.5205], ["O", "4e", 0.3075, 0.1045, 0.9643], ["O", "4e", 0.3655, 0.7135, 0.7897], ["O", "4e", 0.4675, 0.0134, 0.8374], ["O", "4e", 0.4822, 0.118, 0.3797]], "relaxed_in": "r²SCAN+U (U = 2.4 eV on Ni)", "starting_structure": "a measured one from the Crystallography Open Database"}, "values": {"curie_temperature_K": 0.56, "mean_field_temperature_K": 1.0, "curie_weiss_temperature_K": 1.0, "model_keeps_the_order": true, "magnon_bandwidth_meV": 0.5, "spin_wave_stiffness_meV_Å2": 0.76, "exchange_stiffness_pJ_per_m": 0.0, "mean_spins_with_what_they_induce_μB": {"Ni": 2.0}, "chief_couplings": [{"pair": "Ni–Ni", "distance_Å": 5.07, "neighbours": 1, "J_meV": 0.04}, {"pair": "Ni–Ni", "distance_Å": 5.86, "neighbours": 2, "J_meV": 0.1}, {"pair": "Ni–Ni", "distance_Å": 6.2, "neighbours": 1, "J_meV": 0.03}, {"pair": "Ni–Ni", "distance_Å": 6.61, "neighbours": 2, "J_meV": -0.01}, {"pair": "Ni–Ni", "distance_Å": 7.6, "neighbours": 2, "J_meV": 0.0}, {"pair": "Ni–Ni", "distance_Å": 8.04, "neighbours": 2, "J_meV": 0.01}]}, "ground_state": {"method": "r²SCAN+U", "program": "dft", "energy_above_hull_meV_per_atom": 0, "magnetic_order": "ferromagnetic", "kind_of_order_is_decided_in_this_method": false}, "notes_on_the_results": {"notes": ["They are fitted to E = −Σ J e·e over pairs of unit vectors, so a positive J favours parallel spins. There are 7 couplings, out to 8.0 Å, which take in those of longer bonds. Of the couplings, 1 is too small to tell from none, and taken as none. The fit misses the energies by 0.00 meV per spin, where those energies span 0.25 meV per spin.", "All of one atom's couplings add up to: Ni +0.27 meV.", "In the model this order is stable against every small turn, so no spiral, canting or other order lies lower.", "The magnons are from linear spin-wave theory without anisotropy. Their stiffness is the geometric mean of three principal values that run from 0.18 to 2.0 meV Å².", "The remaining notes are on the crystal's structure and ground state.", "The magnetic order is undecided, since the lowest states are too close to rank with confidence."]}, "run_times": {"this_property": ["r²SCAN+U single point, 14 runs (spin-polarised): from 25 s (64 atoms, 12 k-points) to 53 s (128 atoms, 9 k-points) on 16 vCPUs (AMD EPYC), summing to 9.5 min.", "UppASD, classical Heisenberg Monte Carlo temperature scan with the model's ground state and spin waves (4 spins and 20 couplings per cell, supercells of some thousands of spins): 23 s on 16 vCPUs (AMD EPYC).", "Together these used 2.6 vCPU-hours."]}}